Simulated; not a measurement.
{"formula": "Pd4Au4Zn", "space_group": "I4/mmm", "property": "electric field gradients and quadrupole couplings", "method": {"name": "r²SCAN", "program": "our DFT code", "known_error": "These runs use's own PAW data, which differ from the ground state's."}, "notes": ["The gradients are for atoms at rest. Vzz is the tensor's principal value of largest size. A coupling is the size of eQVzz/h, for the isotope's tabulated quadrupole moment Q (Stone, IAEA, INDC(NDS)-0833, 2021).", "Spin–orbit coupling is left out, which can move the gradients at and beside Au. In our tests it moved some heavy elements' by next to nothing, and Bi's in Bi₂Se₃ by over half."], "caution": "Some of these results are doubtful; see the notes after them.", "values": {"sites": {"Pd": {"Vzz_1e21_V_per_m2": 2.31, "asymmetry": 0.3, "isotope": "105Pd", "quadrupole_coupling_size_MHz": 36.8, "highest_NQR_line_MHz": 10.9}, "Au": {"Vzz_1e21_V_per_m2": -7.49, "asymmetry": 0.37, "Vzz_axis": "at right angles to c", "isotope": "197Au", "quadrupole_coupling_size_MHz": 99.1, "highest_NQR_line_MHz": 50.7}, "Zn": {"Vzz_1e21_V_per_m2": 1.23, "asymmetry": 0.0, "isotope": "67Zn", "quadrupole_coupling_size_MHz": 3.63, "highest_NQR_line_MHz": 1.09}}}, "structure": {"cell": {"a": 8.358, "c": 4.092}, "sites": [["Pd", "8i", 0.331, 0, 0], ["Au", "8h", 0.3341, 0.3341, 0], ["Zn", "2a", 0, 0, 0]], "relaxed_in": "r²SCAN", "starting_structure": "a calculated one from the Alexandria database"}, "ground_state": {"method": "r²SCAN", "program": "our DFT code", "energy_above_hull_meV_per_atom": 48, "magnetic_order": "none"}, "notes_on_the_results": {"notes": ["By Löwdin's projections in our DFT code, Au's d orbitals hold 9.74 electrons, and dxy + dx²−y² − (dxz + dyz)/2 − dz² is +0.01, with z along the axis of Vzz. These counts move charge from anions to cations, so they compare only between sites with like neighbours, and to about 0.03 electron. A positive imbalance makes Vzz more positive, but uneven p orbitals, which aren't counted, often outweigh it.", "The gradient at Pd is what is left of large parts that cancel. In our repeats of gradients over 0.3 × 10²¹ V/m² that passed our other checks, our DFT code's and VASP's sizes differed by over a quarter at 3 of 36 sites of Pd.", "The gradient at Au is less sure than the known error says. Those of linear gold(I) were 11 to 38% too small, and those of square-planar gold(III) up to 1.9 mm/s off, most of all where the measured one is near zero.", "At Pd and Zn, a coarser mesh of k-points may change the gradient by up to a quarter, or by 0.04 × 10²¹ V/m² where it is small."]}, "run_times": {"this_property": ["Our DFT code, r²SCAN single point with electric field gradients (9 atoms, 2,880 k-points): 60 s on 4 vCPUs (Intel Xeon).", "Our DFT code, r²SCAN single point with electric field gradients on a coarser k-mesh as a check (9 atoms, 1,296 k-points): 30 s on 4 vCPUs (Intel Xeon).", "Our DFT code, r²SCAN single point (9 atoms, 648 k-points): 27 s on 4 vCPUs (AMD EPYC).", "Together these used 7.8 vCPU-minutes."]}}